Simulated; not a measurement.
{"formula": "Zr5Si2P2", "space_group": "Cmce", "property": "orbital make-up of the electronic states", "method": {"name": "r²SCAN, with Löwdin's projections of the states", "program": "our DFT code", "known_error": "In our tests on 61 crystals, our DFT code and VASP agreed within 0.05 eV on a centre and 1 point on a share nine times in ten, but another choice of orbitals often changes a share by 10 to 60% of itself, and typically moves a centre by 0.1 eV, or by 0.3 for an early metal's d and 0.7 for a metal's p."}, "notes": ["Our DFT code projects the states on free atoms' orbitals, made orthogonal by Löwdin's method, and our own script averages over energy, so counts and shares are approximate.", "A shell's centre is the mean energy of the middle 80% of its filled states, over all its element's atoms, and its marks are the means around their 10% and 90% points. Its count includes its share of the bonds, so a formally empty shell has one too.", "Energies are from the Fermi level, and states are counted down to −17 eV. A shell may have gaps between its marks, so its centre is a mean and needn't be a level. Weight in a distant band can pull a mark far out, and the centre too.", "Densities of states are of both spins, and are converged to about 5%, except beside narrow peaks and in dips. Those at the Fermi level are averaged over about 0.1 eV, so beside a steep edge they take in its tail.", "The rest of the states lies in shells that aren't named, such as most elements' outer s, or in no orbital, as between the atoms. Most metals' empty p shells aren't projected on, so their neighbours' counts and shares take in part of that weight."], "structure": {"cell": {"a": 13.407, "b": 7.041, "c": 6.987}, "sites": [["Zr", "4a", 0, 0, 0], ["Zr", "16g", 0.1388, 0.1672, 0.3356], ["Si", "8f", 0, 0.125, 0.6245], ["P", "8d", 0.2005, 0, 0]], "relaxed_in": "r²SCAN", "starting_structure": "a calculated one from the Alexandria database"}, "values": {"filled_shells": {"Zr 4d": {"electrons_per_atom": 3.2, "centre_eV": -2.47, "lower_mark_eV": -6.6, "upper_mark_eV": -0.5}, "Si 3p": {"electrons_per_atom": 2.9, "centre_eV": -3.33, "lower_mark_eV": -6.0, "upper_mark_eV": -1.8}, "P 3p": {"electrons_per_atom": 3.8, "centre_eV": -3.85, "lower_mark_eV": -5.3, "upper_mark_eV": -2.4}}, "states_at_the_fermi_level_per_eV_per_atom": 0.29, "mean_states_per_eV_per_atom_in_ranges_from_the_fermi_level": {"−1.5 to 0 eV": 0.56, "−0.3 to 0 eV": 0.28, "0 to 0.3 eV": 0.41, "0 to 1.5 eV": 0.56}, "shares_at_the_fermi_level_percent": {"Zr 4d": 83, "Si 3p": 4, "P 3p": 4, "the rest": 8}, "states_at_the_fermi_level_per_eV_per_atom_of_its_element": {"Zr 4d": 0.44, "Si 3p": 0.058, "P 3p": 0.057}}, "ground_state": {"method": "r²SCAN", "program": "our DFT code", "energy_above_hull_meV_per_atom": 0, "magnetic_order": "none"}, "notes_on_the_results": {"notes": ["Within 1.5 eV of the Fermi level the density of states, per eV and atom and averaged over about 0.1 eV, is highest (0.71) at +1.30 eV. Within 1.5 eV of the Fermi level it is lowest (0.26) at −0.10 eV."]}, "run_times": {"this_property": ["Our DFT code, r²SCAN single point with density of states (18 atoms, 180 k-points, 1,210-point k-mesh for the density of states): 69 s on 16 vCPUs (Intel Xeon)."]}}